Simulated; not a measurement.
{"formula": "CuMg2F6", "space_group": "Cmce", "property": "magnetic ground state among collinear orders", "method": {"name": "r²SCAN+U (U = 3 eV on Cu)", "program": "dft", "known_error": "It can choose the wrong order, or give one to a crystal that really has none, and on three antiferromagnets of divalent Cu in our tests, r²SCAN with a U made the strongest coupling 1.3 to 1.9 times the measured one. Its competing phases and elements may have used any of our builds. Put on one zero, their energies agreed within 0.13 meV per atom in nine of ten, but about one magnetic run in fifty ended in another state."}, "notes": ["The moments are spins alone, and a site's is that within a sphere whose radius is about 0.4 of its atom's shortest bond.", "A label such as F2 counts that element's sites, in the structure's order.", "In our tests on five chlorides and bromides, the gap in r²SCAN with a U was up to 1.5 eV too narrow. We have tested no fluoride, whose gap may be several eV too narrow."], "caution": "Some of these results are doubtful; see the notes after them.", "values": {"magnetic_order": "ferromagnetic", "kind_of_order_is_decided_in_this_method": false, "net_moment_μB_per_formula_unit": 1.0, "magnetisation_T": 0.12, "site_moments_μB": {"Cu": 0.8, "F2": 0.05}, "list_of_orders": [{"order": "spins opposed in none of the Cu–Cu pairs at 3.59 Å, none at 5.26 Å and all at 7.82 Å", "energy_meV_per_magnetic_atom": 0.0}, {"order": "parallel spins", "energy_meV_per_magnetic_atom": 0}, {"order": "spins opposed in half of the Cu–Cu pairs at 3.59 Å, none at 5.26 Å and half at 7.82 Å", "energy_meV_per_magnetic_atom": 0.0}, {"order": "spins opposed in half of the Cu–Cu pairs at 3.59 Å, all at 5.26 Å and half at 7.82 Å", "energy_meV_per_magnetic_atom": 0.0}, {"order": "spins opposed in all of the Cu–Cu pairs at 3.59 Å, none at 5.26 Å and all at 7.82 Å", "energy_meV_per_magnetic_atom": 0.1}]}, "structure": {"cell": {"a": 14.865, "b": 5.263, "c": 4.889}, "sites": [["Cu", "4a", 0, 0, 0], ["Mg", "8d", 0.3333, 0, 0], ["F", "8e", 0.25, 0.1635, 0.25], ["F", "16g", 0.0887, 0.1618, 0.7793]], "relaxed_in": "r²SCAN+U (U = 3 eV on Cu)", "starting_structure": "a guess, made by putting other elements into another crystal's structure, and relaxing or resizing it with learned potentials"}, "ground_state": {"method": "r²SCAN+U", "program": "dft", "energy_above_hull_meV_per_atom": 85}, "notes_on_the_results": {"notes": ["By their coarse meshes of k-points, the list's energies can be several meV off.", "The lowest orders that were compared lie within 1 meV per magnetic atom of each other, so in this method the crystal would order only below about 10 K, if at all, unless other pairs of spins couple more strongly.", "Another structure of this formula, one from Alexandria in space group P4_2/mnm, lies 69 meV per atom below the crystal.", "The magnetic order is undecided, since the lowest states are too close to rank with confidence. One of them has opposed spins and no net moment, and the values are for another.", "This is the lowest state found from eight collinear starts. The list's distances and energies, per Cu, are from rougher runs with fewer k-points, on the structure relaxed from parallel spins. The gap depends on the order: in r²SCAN+U and on the same k-points, another state, with opposed spins and no net moment, has a gap that is 0.12 eV wider. The list leaves out further states, from +0.1 up.", "The electrons with a U may settle in several states, and this is the lowest that a search found in this cell."]}}